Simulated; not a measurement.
{"property": "how strain changes a hop's barrier", "host": "wurtzite AlN", "formula": "AlN", "defect": "an interstitial Na", "symbol": "Na_i", "method": "Plane-wave PAW DFT, in a supercell of 160 sites with one k-point away from Γ, Gaussian smearing of 0.01 eV and no symmetry, at 0 K and without vibrations, dispersion or spin–orbit coupling. The starts are the lowest form and the highest saddle of the lowest path for long-range travel that a search with elastic bands had found in r²SCAN, without strain and with an older build. r²SCAN relaxed the atoms to 0.005 eV/Å without strain, and to 0.01 at each strain of the series. The saddle, to twice those forces, came from a minimum-mode search that tested its curvature and order once but not its ends, and was mostly followed by relaxations across that mode and our own Newton steps along it. HSE06 and PBEsol each moved the atoms again, without strain. Each method has its own lattice and elastic constants, and its cutoff's middle is 570 eV in r²SCAN, 510 eV in HSE06 and 510 eV in PBEsol. Each relaxed cell was searched for lower electronic states. A strained one starts from the unstrained structure and magnetic order, so another form may come lower under strain. Dipoles come from the stress less the perfect supercell's, averaged over the defect's own symmetry. Charged formation energies have Kumagai and Oba's correction, with r²SCAN's static permittivity and its slope in the strain. Their dipoles take the band edge's own slope, in place of the program's estimated offset. A barrier is a plain difference of energies.", "known_error": "This kind missed its check against measurements. The main methods missed five measured migration volumes, all small, by 93% of their mean size on average. Only one was in a host with a gap, germanium, where r²SCAN has the right sign but over twice the size. No saddle's anisotropy was checked. A migration volume can depend on the supercell's size, mostly in oxides and Ge. In r²SCAN a larger supercell changed 13 of 77 migration volumes by over 10% and 0.5 Å³, with a median of 19% among those. Ten of them were among the 32 in oxides, and two among the five in Ge.", "definitions": "Strain and stress are positive in tension. The conventional cell's a lies along x and its b in the plane of x and y, and tensors are listed as xx, yy, zz, yz, xz and xy. The elastic dipole is minus the formation energy's slope in the strain, with the atoms' chemical potentials fixed. The relaxation volume is that energy's slope in the pressure, where 1 Å³ is 6.24 meV/GPa. It's the crystal's change of volume at a fixed number of sites. An atom's listed neighbours are only its nearest, and may leave out bonds that are over about a tenth longer. A charged defect's values depend on where its electrons go, and have the Fermi level tied to the valence band's top unless they name the conduction band. Where a strain splits either edge, dipoles and slopes take its mean. The barrier is the saddle's energy over the lowest form's, which needn't lie beside it, and leaves out the defect's formation. The migration dipole is the saddle's less the mean over the lowest form's orientations, and a positive migration volume means that pressure raises the barrier. Under biaxial strain the crystal is a film on the named plane with a free face, and under uniaxial stress a bar along the named direction with free sides, both by linear elasticity. Slopes are for the printed orientation under each equivalent plane or direction. The series takes at each sign the one that lowers the energy most, as if the defect could turn, and does so for the form and the saddle separately, so it gives the easiest copy of this hop, which needn't be enough for long-range travel. The barrier's slopes hold only while a strain splits the lowest form's orientations by less than kT.", "notes": ["In the search its energy depended noticeably on the supercell's size.", "This charge needn't be the stable one at a given Fermi level.", "Without strain, one such path runs only within one plane, or any equivalent one, and the search found none as low that spreads further."], "host_crystal": {"space_group": "P6_3mc", "a_b_c_Å": {"r²SCAN": [3.107, 3.107, 4.979], "HSE06": [3.105, 3.105, 4.968], "PBEsol": [3.113, 3.113, 4.982]}, "volume_per_atom_Å3": {"r²SCAN": 10.41, "HSE06": 10.37, "PBEsol": 10.45}, "bulk_modulus_GPa": {"r²SCAN": 210, "HSE06": 212, "PBEsol": 200}, "elastic_constants_in_r²SCAN_GPa": {"C11": 407, "C12": 137, "C13": 105, "C33": 383, "C44": 123, "C66": 135}, "band_gap_eV": {"r²SCAN": 4.91, "HSE06": 5.62, "PBEsol": 4.11}, "gap_under_pressure_meV_per_GPa": {"r²SCAN": 42.1, "HSE06": 43.7, "PBEsol": 41.2}}, "lowest_form": {"charge": 1, "net_spin_μB": 0, "structure_in_r²SCAN": {"point_group_within_0.1_Å": "3m", "in_words": "One Na lies between the sites, with 3 N at 2.10 Å, 3 Al at 2.20 Å, 3 N at 2.29 Å and 3 Al at 2.51 Å.", "nearest_atoms_Å": ["Na 0.00 0.00 0.00", "N 1.58 -0.92 1.03", "N 0.00 1.83 1.03", "N -1.58 -0.92 1.03", "Al 1.71 -0.99 -0.97", "Al 0.00 1.98 -0.97", "Al -1.71 -0.99 -0.97", "N -1.54 0.89 -1.44", "N 1.54 0.89 -1.44", "N 0.00 -1.78 -1.45", "Al -1.61 0.93 1.68", "Al 1.61 0.93 1.69", "Al 0.00 -1.86 1.69"]}, "Bader_charges_and_volumes_in_r²SCAN": "Na +0.76 e and 5.2 Å³; the perfect host's Al +2.50 e and 3.7 Å³; the perfect host's N -2.50 e and 17.1 Å³", "elastic_dipole_eV": {"r²SCAN": [11.6, 11.6, 15.9, 0.0, 0.0, 0.0], "HSE06": [11.4, 11.4, 15.6, 0.0, 0.0, 0.0], "PBEsol": [11.2, 11.2, 15.5, 0.0, 0.0, 0.0]}, "relaxation_volume_Å3": {"r²SCAN": 10.1, "HSE06": 9.8, "PBEsol": 10.3}, "relaxation_volume_with_the_Fermi_level_at_the_conduction_band_Å3": {"r²SCAN": 16.9, "HSE06": 16.8, "PBEsol": 16.9}}, "saddle": {"charge": 1, "net_spin_μB": 0, "structure_in_r²SCAN": {"point_group_within_0.1_Å": "m", "in_words": "One Na lies between the sites, with 1 N at 1.95 Å, 1 Al at 2.07 Å, 1 N at 2.25 Å, 2 N at 2.46 to 2.47 Å, 1 Al at 2.54 Å and 2 Al at 2.72 Å. One Al lies between the sites, with 4 N at 1.83 to 1.87 Å, 1 Na at 2.07 Å and 3 Al at 2.44 to 2.46 Å. One N lies between the sites, with 3 Al at 1.86 to 1.87 Å, 1 Na at 1.95 Å and 1 Al at 2.06 Å. A site of Al, which in the perfect crystal has 4 neighbours at a mean 1.89 Å, is empty, with 3 N at 1.93 to 1.96 Å from its middle. A site of N, which in the perfect crystal has 4 neighbours at a mean 1.89 Å, is empty, with 3 Al at 2.02 to 2.06 Å from its middle.", "nearest_atoms_Å": ["Al 0.04 -0.03 -2.08", "Na -0.15 0.09 -0.02", "N 0.03 -0.02 1.92", "N 0.03 -1.80 -1.59", "N 0.04 -0.02 -3.92", "N 1.58 0.88 -1.59", "Al 0.04 -1.88 1.85", "Al 1.64 0.90 1.85", "N -1.52 0.88 -1.62", "Al -1.59 0.92 1.89", "Al 0.04 -0.02 3.98", "Al 1.75 0.97 -3.52", "Al 0.04 -2.00 -3.52", "Al -1.68 0.97 -3.53"]}, "Bader_charges_and_volumes_in_r²SCAN": "Na +0.79 e and 6.8 Å³; Al +2.49 e and 3.3 Å³; N -2.46 e and 15.8 Å³", "elastic_dipole_eV": {"r²SCAN": [11.0, 10.9, 32.0, -0.4, 0.7, -0.1], "HSE06": [10.8, 10.7, 31.6, -0.4, 0.7, -0.1], "PBEsol": [10.6, 10.5, 30.6, -0.3, 0.6, -0.1]}, "relaxation_volume_Å3": {"r²SCAN": 14.4, "HSE06": 14.1, "PBEsol": 14.5}, "relaxation_volume_with_the_Fermi_level_at_the_conduction_band_Å3": {"r²SCAN": 21.1, "HSE06": 21.1, "PBEsol": 21.1}}, "hop": {"largest_moves_between_its_ends": "Na by (-1.3, -2.3, 0.0) Å", "barrier_eV": {"r²SCAN": 1.44, "HSE06": 1.42, "PBEsol": 1.31}, "migration_dipole_eV": {"r²SCAN": [-0.6, -0.7, 16.1, -0.4, 0.7, -0.1], "HSE06": [-0.6, -0.7, 16.0, -0.4, 0.7, -0.1], "PBEsol": [-0.6, -0.7, 15.1, -0.3, 0.6, -0.1]}, "migration_volume_Å3": {"r²SCAN": 4.3, "HSE06": 4.2, "PBEsol": 4.2}, "slopes_of_the_barrier": {"meV_per_%_of_biaxial_strain": {"(0 0 1)": {"r²SCAN": 102, "HSE06": 106, "PBEsol": 104}}, "meV_per_%_of_strain_under_uniaxial_stress": {"[1 0 0], [0 1 0]": {"r²SCAN": 36, "HSE06": 37, "PBEsol": 36}, "[1 1 0]": {"r²SCAN": 38, "HSE06": 39, "PBEsol": 38}}}, "classical_rates_with_an_assumed_prefactor_of_1e13_per_s": {"at_400_°C": {"log10_of_hops_per_s": {"r²SCAN": 2.2, "HSE06": 2.4, "PBEsol": 3.2}, "factor_at_1_GPa_of_pressure": {"r²SCAN": 0.63, "HSE06": 0.63, "PBEsol": 0.63}, "range_of_the_methods_in_decades": 1.0}, "at_1000_°C": {"log10_of_hops_per_s": {"r²SCAN": 7.3, "HSE06": 7.4, "PBEsol": 7.8}, "factor_at_1_GPa_of_pressure": {"r²SCAN": 0.78, "HSE06": 0.79, "PBEsol": 0.79}, "range_of_the_methods_in_decades": 0.5}}}, "agreement_of_the_methods": "Each of the defect's volumes and slopes has 3 methods. Of the 8 that aren't close to zero, they agree on every sign, and their range is a median 3% of the largest size.", "series_in_r²SCAN": {"hydrostatic_pressure": {"volume_change_%": [-1.5, 0.0, 1.5], "pressure_GPa": [3.24, 0.0, -3.05], "lowest_form": {"mean_distance_from_Na_to_its_6_nearest_N_Å": [2.183, 2.195, 2.207]}, "saddle": {"mean_distance_from_Na_to_its_1_nearest_N_Å": [1.943, 1.951, 1.959]}, "barrier_eV": [1.527, 1.443, 1.359]}, "biaxial_strain_on_(0 0 1)": {"strain_%": [-2.0, -1.0, 0.0, 1.0, 2.0], "stress_GPa": [-10.58, -5.08, 0.0, 4.68, 8.97], "volume_change_per_unit_strain": 1.45, "lowest_form": {"mean_distance_from_Na_to_its_6_nearest_N_Å": [2.175, 2.185, 2.195, 2.205, 2.216]}, "saddle": {"mean_distance_from_Na_to_its_1_nearest_N_Å": [1.952, 1.951, 1.951, 1.951, 1.951]}, "barrier_eV": [1.219, 1.336, 1.443, 1.541, 1.628]}, "uniaxial_stress_along_[1 0 0]_unless_another_is_named": {"strain_%": [-1.0, 0.0, 1.0], "stress_GPa": [-3.56, 0.0, 3.39], "volume_change_per_unit_strain": 0.52, "lowest_form": {"mean_distance_from_Na_to_its_6_nearest_N_Å": [2.191, 2.195, 2.199]}, "saddle": {"direction": ["[1 1 0]", null, "[1 0 0]"], "mean_distance_from_Na_to_its_1_nearest_N_Å": [1.951, 1.951, 1.951]}, "barrier_eV": [1.4, 1.443, 1.477]}}, "run_times": ["r²SCAN relaxation and search for lower states of the perfect supercell, in the DFT code (160 atoms): 79 s on 8 vCPUs (AMD EPYC).", "r²SCAN relaxation and search for lower states, in the DFT code (161 atoms): 155 s on 8 vCPUs (AMD EPYC).", "r²SCAN relaxations and searches for lower states under strain of the perfect supercell, in the DFT code, 4 runs (160 atoms): 119 to 241 s each on 8 vCPUs (AMD EPYC).", "r²SCAN relaxations and searches for lower states under strain, in the DFT code (161 atoms): 812 s on 8 vCPUs (AMD EPYC).", "r²SCAN saddle search and search for lower states, in the DFT code (161 atoms): 473 s on 8 vCPUs (AMD EPYC).", "r²SCAN saddle searches and searches for lower states under strain, in the DFT code (161 atoms): 864 s on 8 vCPUs (AMD EPYC).", "HSE06 relaxation and search for lower states of the perfect supercell, in the DFT code (160 atoms): 27 s on one H200.", "HSE06 relaxation and search for lower states, in the DFT code (161 atoms): 37 s on one H200.", "HSE06 saddle search and search for lower states, in the DFT code (161 atoms): 36 s on one H200.", "PBEsol relaxation and search for lower states of the perfect supercell, in the DFT code (160 atoms): 36 s on 8 vCPUs (AMD EPYC).", "PBEsol relaxation and search for lower states, in the DFT code (161 atoms): 68 s on 8 vCPUs (AMD EPYC).", "PBEsol saddle search and search for lower states, in the DFT code (161 atoms): 71 s on 8 vCPUs (AMD EPYC)."]}